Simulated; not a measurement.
{"formula": "KYbMo2O8", "space_group": "Pbcn", "property": "relaxed structure and formation energy", "method": {"name": "r²SCAN", "program": "dft", "known_error": "On oxides and halides in our tests, it missed measured formation enthalpies by 0.07 eV per atom and volumes by 1% on average. Its competing phases and elements may have used any of our builds. Put on one zero, their energies agreed within 0.13 meV per atom in nine of ten, but about one magnetic run in fifty ended in another state."}, "notes": ["A learned potential took the relaxation's first steps, and DFT finished it. No distortion of lower symmetry was looked for, except any that an order of spins or orbitals brings, so the crystal may be unstable against one.", "The values with spin–orbit coupling rest on a further run, with no atom moved and the spins started along c. All the others leave it out.", "The hull is built from a list of measured and predicted phases of these elements, in the same method. Most of those were relaxed by a learned potential and then loosely by DFT, which in a few left the potential's cell as it was.", "In our tests the cohesive energies of 22 transition metals missed by 0.4 eV per atom on average, and a compound carries its elements' errors in proportion.", "A label such as O1 counts that element's sites, in the structure's order.", "The formation energy is relative to bcc K, fcc Yb, bcc Mo and O₂ molecules.", "r²SCAN binds trivalent Yb too weakly, by about 0.6 eV for each Yb atom beyond its usual error, and divalent YbCl₂ by 0.4, in our tests against measurement. It also puts Yb's filled 4f levels too high, which narrows the gap of a compound of divalent Yb or closes it.", "Beside the open 4f shell of trivalent Ce, Eu or Yb, the gap in r²SCAN usually opens at the 4f levels, and was 4 to 8 times too narrow in our tests on five oxides.", "r²SCAN can choose the wrong magnetic order, or give one to a crystal that really has none."], "caution": "Some of these results are doubtful; see the notes after them.", "structure": {"cell": {"a": 5.04, "b": 18.501, "c": 7.825}, "sites": [["K", "4c", 0, 0.2256, 0.25], ["Yb", "4c", 0, 0.996, 0.25], ["Mo", "8d", 0.0219, 0.4006, 0.5105], ["O", "8d", 0.1054, 0.3143, 0.9839], ["O", "8d", 0.2353, 0.4033, 0.3313], ["O", "8d", 0.2428, 0.4077, 0.6887], ["O", "8d", 0.2491, 0.0331, 0.5041]], "relaxed_in": "r²SCAN", "before_relaxation": {"source": "a measured one from the Crystallography Open Database", "space_group": "Pbcn", "cell": {"a": 5.042, "b": 18.304, "c": 7.869}, "sites": [["K", "4c", 0, 0.2275, 0.25], ["Yb", "4c", 0, 0.9951, 0.25], ["Mo", "8d", 0.0217, 0.3997, 0.514], ["O", "8d", 0.1053, 0.3122, 0.9794], ["O", "8d", 0.2339, 0.4014, 0.336], ["O", "8d", 0.2428, 0.4074, 0.6912], ["O", "8d", 0.2479, 0.034, 0.5061]]}}, "values": {"formation_energy_eV_per_atom": -2.533, "energy_above_hull_meV_per_atom": 0, "cohesive_energy_eV_per_atom": 5.6, "band_gap_eV": 0.8, "gap_is_direct": true, "least_direct_gap_eV": 0.8, "density_g_per_cm3": 4.84, "volume_Å3_per_atom": 15.2, "magnetic_order": "ferromagnetic", "kind_of_order_is_decided_in_this_method": false, "net_moment_μB_per_formula_unit": 1.0, "formation_energy_with_spin_orbit_eV_per_atom": -2.543, "band_gap_with_spin_orbit_eV": 0.73, "dimensions_of_bonding": 3, "is_polar": false, "nearest_neighbours_Å": {"Mo–O": 1.72, "Yb–O": 2.26, "K–O": 2.7}, "neighbours": {"K": "6 O (2 at 2.70, 2 at 2.80 and 2 at 2.83 Å) [4 more O at 3.55 to 3.63 Å]", "Yb": "8 O (4 at 2.26, 2 at 2.36 and 2 at 2.45 Å) [YbO₈ square antiprism]", "Mo": "4 O at 1.72 to 1.85 Å [MoO₄ tetrahedron, angles 104 to 118°]", "O1": "1 Mo at 1.72 Å and 2 K at 2.70 and 2.80 Å", "O2": "1 Mo at 1.77 Å and 1 Yb at 2.26 Å", "O3": "1 Mo at 1.79 Å, 1 Yb at 2.26 Å and 1 K at 2.83 Å", "O4": "1 Mo at 1.85 Å and 2 Yb at 2.36 and 2.45 Å"}, "shortest_distances_of_other_pairs_Å": {"Yb–Mo": 3.6, "Mo–Mo": 3.69, "K–Mo": 3.83, "Yb–Yb": 3.92}, "lowest_mixture_of_other_formulas": [{"formula": "Yb2Mo3O12", "space_group": "C2/c", "share_of_atoms": 0.567, "formation_energy_eV_per_atom": -2.578, "structure_is_by_analogy": true}, {"formula": "K5YbMo4O16", "space_group": "C2/c", "share_of_atoms": 0.433, "formation_energy_eV_per_atom": -2.401, "structure_is_from": "the Materials Project"}], "energy_above_that_mixture_meV_per_atom": -32}, "measured": ["Measured at 273 K: a = 5.042 Å, b = 18.304 Å and c = 7.869 Å (Chong et al., Acta Crystallographica E, 2020; COD 2243690). The relaxed volume is 0.5% larger. In the measured cell, the relaxed fractional coordinates put every atom within 0.06 Å of its measured place.", "Measured: volume 15.13 Å³/atom (273 K, diffraction)."], "notes_on_the_results": {"notes": ["Another state ties with parallel spins, which are shown by convention.", "The lowest orders that were compared lie within 1 meV per magnetic atom of each other, so in this method the crystal would order only below about 10 K, if at all, unless other pairs of spins couple more strongly.", "Through its 8 O, Yb shares edges with 2 Yb, and corners with 8 Mo. Through its 4 O, Mo shares corners with 4 Yb. That count leaves out K.", "Another structure of this formula, one built by analogy with a form of KEuMo₂O₈, in space group P-1, lies 7 meV per atom above the crystal.", "The relaxed crystal is itself among the listed phases, and the Materials Project or the COD lists a sample in its space group.", "The magnetic order is undecided, since the lowest states are too close to rank with confidence.", "The gap depends on the order: in r²SCAN and on the same k-points, another state, with opposed spins and no net moment, has a gap that is 0.13 eV wider.", "The band gap is direct, at Γ. Both edges of the gap belong to the minority spin."]}, "run_times": {"relaxation_and_ground_state": ["The learned potential PET-MAD, first guess at the structure, which DFT may not use (48 atoms): 19 s on 4 vCPUs (AMD EPYC).", "r²SCAN single point, 19 runs (spin-polarised): from 14 s (48 atoms, 16 k-points, light settings) to 2.7 min (96 atoms, 8 k-points, light settings) on 16 vCPUs, summing to 16 min.", "r²SCAN single point (48 atoms, 16 k-points, light settings): 30 s on 4 vCPUs (AMD EPYC).", "r²SCAN relaxation (48 atoms, 24 k-points, spin-polarised, 7 steps): 47 s on 16 vCPUs (AMD EPYC).", "r²SCAN single point with band energies, 3 runs (48 atoms, spin-polarised): from 27 s (16 k-points, bands at 12 k-points) to 89 s (48 k-points, bands at 56 k-points) on 16 vCPUs (AMD EPYC), summing to 2.5 min.", "r²SCAN+SOC single point with band energies (48 atoms, 16 k-points, bands at 12 k-points): 87 s on 16 vCPUs (AMD EPYC).", "Together these used 5.7 vCPU-hours."]}}